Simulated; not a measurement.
{"formula": "K2Mg(CO3)2", "space_group": "R-3m", "property": "refractive index and optical absorption", "method": {"name": "r²SCAN by independent particles, moved to HSE06's gap, without excitons, local fields, phonons or spin–orbit coupling", "program": "dft", "known_error": "In our tests on 54 crystals with direct gaps over 1.2 eV, it missed the refractive index measured below the gap by 3% on average, while Abbe numbers were about a quarter too high, and absorption near the edge was often only half the measured."}, "notes": ["Local fields, which are strong in a molecule or a molecular ion, would lower the index most along its bonds, and can halve the birefringence, though they hardly changed a carbonate's.", "The onsets share the error of HSE06's gap. In our tests on 19 crystals other than halides to which it gave over 6 eV, HSE06 missed the measured gap, mostly an edge of absorption, by 0.65 eV on average, and was usually too narrow.", "The remaining notes are on the crystal's structure and ground state.", "The gap in r²SCAN is typically 20 to 30% too narrow, by our tests."], "structure": {"cell": {"a": 5.154, "c": 17.184}, "sites": [["K", "6c", 0, 0, 0.2103], ["Mg", "3a", 0, 0, 0], ["C", "6c", 0, 0, 0.404], ["O", "18h", 0.1443, 0.8557, 0.5947]], "relaxed_in": "r²SCAN", "starting_structure": "a calculated one from the Materials Project"}, "values": {"refractive_index_at_long_wavelengths": 1.59, "electronic_permittivity": 2.52, "refractive_index_at_589_nm": 1.6, "refractive_index_at_589_nm_by_polarisation": {"across c": 1.65, "along c": 1.49}, "birefringence_at_long_wavelengths": 0.149, "birefringence_at_589_nm": 0.157, "abbe_number": 74, "onset_of_direct_absorption_at_1_per_μm_eV": 7.61, "onset_above_band_gap_eV": 1.43, "onset_of_direct_absorption_at_10_per_μm_eV": 8.4, "direct_absorption_at_589_nm_per_μm": 0, "efficiency_of_an_ideal_solar_cell_0.5_μm_thick_by_direct_absorption_percent": 0.0}, "ground_state": {"method": "r²SCAN", "program": "dft", "energy_above_hull_meV_per_atom": 0, "magnetic_order": "none"}, "notes_on_the_results": {"notes": ["Every transition is moved up by 1.28 eV, which makes the least direct gap 6.18 eV, as in HSE06. That is also its band gap.", "The transition across r²SCAN's least direct gap, at Γ, is forbidden or nearly so: its Kane energy 2|p|²/m is under 0.01 eV. The first transition at that point whose mean Kane energy is 1 eV or more lies 2.30 eV higher.", "Direct absorption that is under 1 per μm, but can still matter in a thick piece, begins at the least direct gap of 6.18 eV.", "Some polarisation reaches 1 per μm at 7.54 eV, and at 8.75 eV all of them do, a spread of 1.22 eV. By axis, it is first reached at 7.54 eV across c and 8.75 eV along c.", "Up to 13 eV, the mean ε₂, smoothed, has peaks of 4.9 at 9.0 eV and 2.5 at 12.6 eV."]}, "run_times": {"this_property": ["HSE06 single point (11 atoms, 50 k-points): 8 s on 16 vCPUs (AMD EPYC).", "r²SCAN single point with independent-particle optics, 2 runs (11 atoms, 196 k-points): 7 s (1 k-point for the optics, 20 empty bands) and 71 s (31 empty bands) on 4 vCPUs (AMD EPYC).", "Together these used 7.3 vCPU-minutes."]}}